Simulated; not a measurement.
{"material": "amorphous SiO₂/largely crystalline HfO₂ with an oxide layer of 50% Mg and 50% V, at 3.6×10¹⁴ cations/cm²", "family": "thinner and thicker dipole layers between amorphous silica and largely crystalline hafnia", "design": {"dopant": "V", "codopant": "Mg", "share": 50, "cations": 4}, "added_cations_1e14_per_cm2": {"Mg": 1.81, "V": 1.81}, "method": "Learned potentials made this structure. NEP89 quenched the two films, and PET-MAD relaxed them, and then, with every mass set to 25 u, melted the middle of the stack at 5000 K, held it at 3200 K for 4.5 ps, cooled it to 1400 K in 9 ps and then to 100 K, and relaxed it. r²SCAN at 500 eV (PAW, Γ point, dipole correction) then relaxed it for up to 12 steps, towards 0.12 eV/Å. Atoms tagged 0 stayed where the potentials put them, and those tagged 2 moved as one body. The undoped stacks' and crystalline oxides' values were calculated beforehand in the DFT code, with the same PAW files. A threshold shift is the vacuum step of a blank, which is the same stack with a layer of HfO₂, less this stack's. The blank's layer has as many cations as this one. What HSE06 adds to the blank is taken from a blank with eight. No cell was tested for whether bonds still join the silica to the hafnia.", "check_against_measurements": "At this dose the method failed its check. With La, Al and Y, mean shifts from the blank were 0.165 V off, where predicting no shift gives 0.166, though the three came out in the measured order. From the stack with no layer, which wasn't the check's zero, they were 0.05 V off. The measured values were interpolated or scaled from other doses, and the other elements and quantities are unchecked at this one. Measured with Mg alone, in other stacks: −0.2 V (Ritzenthaler et al., ICICDT 2015) and −0.5 V (Sato et al., VLSI Symposium 2008), both at unknown doses. No measured shift was compared for V.", "limits": "There is no silicon channel, gate metal or fixed charge, and the layer was put at the interface by hand. The potentials have no explicit long-range electrostatics. PET-MAD's energies favour large dipoles more than r²SCAN's do, so it probably exaggerates differences between layers. The slab's free faces can set its gap. The melt's height is fixed by an assumed volume for each oxide, which the added thickness mostly repeats.", "note": "This is one small glass. Its step scatters from glass to glass by 0.6 to 1.2 V, depending on the layer, so only the mean of many is a prediction. A state's shares are as the DFT code divides it among the atoms, and another division would give other shares.", "zero_of_the_shifts": "The blank only adds HfO₂ to HfO₂, which should shift nothing, yet its vacuum step lies 0.21 ± 0.05 V from that of the stack with no layer, for an unknown cause. So the zero of these shifts is unsure by about that much, and those from the blank were mostly more negative than the measured ones. This layer's mean shift is negative from the blank and positive from the stack with no layer, so the calculation doesn't show which way it moves a threshold.", "threshold_shift_of_all_cells_V": {"mean": -0.188, "standard_error": 0.069, "cells": 125, "mean_from_the_stack_with_no_layer": 0.022}, "r2SCAN": {"vacuum_step_hafnia_less_silica_eV": -2.127, "slab_gap_eV": 2.617, "highest_filled_state_shares": {"O": 0.94, "Si": 0.04, "Hf": 0.0, "Mg": 0.01, "V": 0.0}, "lowest_empty_state_shares": {"O": 0.28, "Si": 0.01, "Hf": 0.03, "Mg": 0.0, "V": 0.68}, "threshold_shift_V": 0.248, "largest_force_left_eV_per_angstrom": 0.079, "dopants": {"Mg": {"effective_coordination_number": 4.42, "oxygen_bond_angstrom": 2.029, "share_of_its_oxygens_on_Si": 0.71, "share_of_its_oxygens_on_Hf": 0.14}, "V": {"effective_coordination_number": 3.75, "oxygen_bond_angstrom": 1.699, "share_of_its_oxygens_on_Si": 0.38, "share_of_its_oxygens_on_Hf": 0.38}}, "Si_O_Si_bridges": 43, "oxygens_on_one_Si": 10, "O_O_bonds": 0}, "structure_from_the_learned_potentials": {"cell_angstrom": [10.5, 10.5, 28.0], "elements": "O Si Si O O Si Si O O Si O O O O O O Si Si O O O O O Si O O O O O Si O O Si Si Si O O O O O Si O Si O O Si O Si O O O O O O Si Si Si O Si O Si O O O O O Si Si Si O O O O O Hf O O O O O Hf O Hf O Hf O O O O Hf O O O O O Hf O Hf Hf O Hf O O Hf Hf O O O O Hf O O Hf O O Hf Hf O Hf Hf O Hf Hf O O O Hf O O O O Hf O Hf O O Hf Hf O O O O O O O O O O O Mg V O V O Mg", "tags": "10001001011011011111001100001111101001110010110010011001110010110010011122221221212122121122222112222121121211221221121211111121211221122211111111111111111", "positions_angstrom": [[3.715, 2.283, 9.983], [0.858, 0.258, 6.631], [0.683, 7.931, 6.283], [0.767, 7.976, 7.913], [10.104, 0.65, 12.004], [5.648, 7.048, 6.537], [1.409, 3.101, 6.696], [4.381, 6.88, 13.177], [6.904, 7.275, 5.485], [4.913, 1.381, 10.645], [10.5, 8.656, 12.363], [8.52, 2.298, 8.158], [5.128, 1.61, 12.257], [4.336, 10.342, 10.502], [2.857, 6.079, 8.003], [2.829, 0.538, 12.455], [3.057, 7.031, 12.22], [4.242, 0.718, 13.326], [8.59, 7.522, 10.717], [2.016, 9.248, 10.156], [10.346, 3.455, 6.438], [1.143, 9.414, 5.749], [9.832, 1.618, 15.41], [9.715, 9.691, 11.407], [4.306, 6.373, 5.882], [8.108, 4.556, 6.937], [7.948, 8.412, 7.57], [8.141, 2.042, 5.685], [8.106, 9.78, 11.616], [7.623, 2.556, 9.506], [9.348, 5.108, 11.394], [0.6, 6.417, 9.857], [5.392, 8.173, 13.232], [8.178, 8.204, 5.949], [7.352, 8.542, 10.887], [1.36, 10.481, 8.154], [1.685, 6.778, 5.755], [6.345, 1.598, 9.898], [6.602, 9.136, 9.584], [2.95, 8.626, 12.302], [8.206, 0.493, 6.239], [6.148, 6.028, 7.686], [10.204, 2.226, 11.432], [6.993, 0.261, 7.334], [1.757, 6.411, 12.957], [2.98, 9.867, 11.293], [1.627, 2.932, 8.283], [8.802, 3.104, 6.762], [10.041, 9.52, 9.824], [5.395, 8.51, 7.267], [6.852, 3.969, 9.188], [1.069, 2.18, 10.59], [3.162, 6.698, 10.634], [9.749, 0.4, 6.753], [2.838, 5.842, 6.409], [2.237, 2.914, 9.763], [9.472, 6.182, 10.274], [6.356, 7.952, 14.533], [6.639, 9.308, 8.002], [1.596, 1.596, 6.063], [8.857, 2.972, 15.459], [2.412, 4.269, 6.123], [6.203, 7.99, 11.851], [8.763, 2.413, 10.654], [9.667, 7.594, 5.76], [8.064, 9.692, 5.244], [2.17, 5.949, 9.565], [0.899, 9.18, 9.004], [7.376, 5.182, 8.254], [8.656, 5.89, 8.904], [10.232, 2.942, 12.828], [2.315, 4.459, 10.142], [4.627, 6.566, 20.945], [4.297, 8.315, 22.756], [3.148, 10.066, 22.33], [7.106, 4.816, 22.709], [8.414, 4.644, 18.602], [9.55, 8.319, 22.753], [7.148, 10.069, 20.75], [0.952, 10.196, 17.052], [0.484, 1.316, 21.223], [9.524, 4.454, 15.591], [5.741, 4.815, 21.231], [9.046, 9.817, 17.766], [3.151, 3.065, 22.327], [1.853, 4.821, 22.706], [3.221, 3.354, 16.846], [7.154, 6.56, 20.748], [9.676, 6.469, 13.835], [7.33, 10.223, 18.685], [4.624, 3.066, 20.937], [4.623, 10.068, 20.945], [9.875, 6.569, 20.94], [1.852, 1.316, 22.696], [9.549, 4.821, 22.756], [2.26, 10.112, 18.587], [3.424, 8.34, 18.953], [8.404, 6.566, 22.333], [5.739, 1.318, 21.234], [9.547, 1.312, 22.751], [8.402, 3.067, 22.338], [3.842, 10.024, 17.083], [1.899, 3.07, 20.743], [2.009, 3.135, 18.611], [4.602, 4.86, 17.464], [7.154, 3.066, 20.752], [3.207, 1.46, 18.522], [9.875, 3.07, 20.948], [0.8, 1.255, 19.125], [9.974, 1.214, 17.498], [9.869, 10.066, 20.935], [7.108, 8.316, 22.702], [10.04, 5.062, 17.431], [1.899, 10.063, 20.742], [1.903, 6.565, 20.743], [7.172, 2.956, 18.583], [7.327, 6.394, 18.64], [4.293, 1.32, 22.755], [4.792, 8.267, 17.469], [3.151, 6.565, 22.331], [3.26, 4.846, 18.919], [4.327, 1.626, 16.777], [2.158, 6.645, 18.639], [6.456, 9.648, 16.814], [0.764, 4.956, 19.131], [8.817, 8.599, 15.528], [0.49, 4.82, 21.228], [0.891, 6.527, 17.055], [1.856, 8.318, 22.7], [7.988, 3.032, 14.131], [0.839, 8.342, 18.955], [8.402, 10.065, 22.332], [7.105, 1.32, 22.71], [10.371, 8.389, 16.933], [6.239, 8.331, 19.045], [4.295, 4.812, 22.75], [0.488, 8.32, 21.225], [5.737, 8.317, 21.231], [8.975, 6.972, 17.721], [5.95, 1.223, 18.945], [5.936, 4.759, 19.094], [8.504, 1.401, 19.01], [0.816, 8.22, 15.051], [0.394, 3.124, 17.443], [6.033, 6.465, 17.147], [7.559, 0.071, 14.33], [4.152, 1.357, 14.804], [8.237, 2.556, 16.91], [4.909, 9.713, 13.477], [9.225, 4.551, 13.217], [7.326, 9.248, 15.262], [5.714, 3.108, 17.084], [0.434, 7.456, 13.594], [3.577, 6.651, 17.062], [8.991, 1.324, 13.599]]}, "structure_after_r2SCAN": {"cell_angstrom": [10.5, 10.5, 28.0], "elements": "O Si Si O O Si Si O O Si O O O O O O Si Si O O O O O Si O O O O O Si O O Si Si Si O O O O O Si O Si O O Si O Si O O O O O O Si Si Si O Si O Si O O O O O Si Si Si O O O O O Hf O O O O O Hf O Hf O Hf O O O O Hf O O O O O Hf O Hf Hf O Hf O O Hf Hf O O O O Hf O O Hf O O Hf Hf O Hf Hf O Hf Hf O O O Hf O O O O Hf O Hf O O Hf Hf O O O O O O O O O O O Mg V O V O Mg", "tags": "10001001011011011111001100001111101001110010110010011001110010110010011122221221212122121122222112222121121211221221121211111121211221122211111111111111111", "positions_angstrom": [[3.722, 2.277, 9.973], [0.858, 0.258, 6.631], [0.683, 7.931, 6.283], [0.767, 7.976, 7.913], [10.138, 0.613, 11.984], [5.648, 7.048, 6.537], [1.409, 3.101, 6.696], [4.4, 6.865, 13.174], [6.904, 7.275, 5.485], [4.919, 1.376, 10.63], [10.501, 8.614, 12.368], [8.52, 2.298, 8.158], [5.136, 1.607, 12.242], [4.338, 10.336, 10.496], [2.857, 6.079, 8.003], [2.841, 0.52, 12.467], [3.085, 7.018, 12.206], [4.265, 0.705, 13.311], [8.597, 7.505, 10.715], [2.0, 9.254, 10.175], [10.346, 3.455, 6.438], [1.143, 9.414, 5.749], [9.915, 1.598, 15.419], [9.727, 9.656, 11.402], [4.306, 6.373, 5.882], [8.108, 4.556, 6.937], [7.948, 8.412, 7.57], [8.141, 2.042, 5.685], [8.122, 9.753, 11.626], [7.624, 2.552, 9.502], [9.36, 5.093, 11.389], [0.611, 6.4, 9.851], [5.408, 8.164, 13.223], [8.178, 8.204, 5.949], [7.362, 8.527, 10.881], [1.36, 10.481, 8.154], [1.685, 6.778, 5.755], [6.349, 1.589, 9.885], [6.612, 9.134, 9.588], [2.975, 8.609, 12.294], [8.206, 0.493, 6.239], [6.148, 6.028, 7.686], [10.22, 2.19, 11.408], [6.993, 0.261, 7.334], [1.778, 6.396, 12.942], [2.989, 9.86, 11.292], [1.627, 2.932, 8.283], [8.802, 3.104, 6.762], [10.035, 9.5, 9.819], [5.395, 8.51, 7.267], [6.852, 3.969, 9.188], [1.083, 2.158, 10.571], [3.178, 6.692, 10.622], [9.749, 0.4, 6.753], [2.838, 5.842, 6.409], [2.246, 2.91, 9.755], [9.483, 6.167, 10.266], [6.361, 7.944, 14.541], [6.639, 9.308, 8.002], [1.596, 1.596, 6.063], [8.92, 2.936, 15.475], [2.412, 4.269, 6.123], [6.22, 7.971, 11.852], [8.762, 2.389, 10.658], [9.667, 7.594, 5.76], [8.064, 9.692, 5.244], [2.183, 5.936, 9.558], [0.899, 9.18, 9.004], [7.376, 5.182, 8.254], [8.661, 5.878, 8.905], [10.266, 2.905, 12.808], [2.334, 4.45, 10.149], [4.751, 6.553, 20.951], [4.421, 8.302, 22.762], [3.272, 10.053, 22.336], [7.23, 4.803, 22.715], [8.492, 4.62, 18.571], [9.674, 8.306, 22.759], [7.272, 10.056, 20.756], [1.04, 10.172, 17.056], [0.609, 1.303, 21.229], [9.579, 4.417, 15.62], [5.865, 4.802, 21.237], [9.128, 9.807, 17.764], [3.275, 3.052, 22.333], [1.978, 4.808, 22.712], [3.291, 3.349, 16.845], [7.278, 6.547, 20.754], [9.712, 6.42, 13.851], [7.419, 10.213, 18.69], [4.748, 3.053, 20.943], [4.747, 10.056, 20.951], [10.0, 6.556, 20.946], [1.976, 1.303, 22.702], [9.673, 4.808, 22.762], [2.352, 10.102, 18.584], [3.517, 8.325, 18.962], [8.528, 6.553, 22.339], [5.863, 1.305, 21.24], [9.671, 1.299, 22.757], [8.527, 3.054, 22.344], [3.927, 10.012, 17.096], [2.023, 3.057, 20.749], [2.108, 3.122, 18.607], [4.69, 4.849, 17.456], [7.279, 3.054, 20.758], [3.304, 1.454, 18.521], [9.999, 3.057, 20.954], [0.904, 1.236, 19.128], [10.062, 1.192, 17.504], [9.993, 10.053, 20.941], [7.232, 8.303, 22.708], [10.126, 5.047, 17.435], [2.023, 10.05, 20.748], [2.027, 6.553, 20.749], [7.259, 2.939, 18.582], [7.413, 6.382, 18.642], [4.418, 1.308, 22.761], [4.873, 8.258, 17.479], [3.275, 6.552, 22.337], [3.361, 4.834, 18.922], [4.392, 1.626, 16.762], [2.248, 6.631, 18.636], [6.548, 9.638, 16.814], [0.862, 4.946, 19.132], [8.854, 8.502, 15.562], [0.614, 4.807, 21.234], [0.977, 6.512, 17.051], [1.98, 8.305, 22.706], [8.049, 2.984, 14.149], [0.935, 8.329, 18.963], [8.526, 10.052, 22.338], [7.229, 1.307, 22.716], [10.444, 8.37, 16.932], [6.335, 8.321, 19.053], [4.42, 4.799, 22.756], [0.613, 8.307, 21.231], [5.861, 8.304, 21.237], [9.076, 6.954, 17.766], [6.051, 1.204, 18.972], [6.027, 4.748, 19.094], [8.602, 1.39, 19.018], [0.866, 8.196, 15.037], [0.481, 3.107, 17.462], [6.124, 6.451, 17.156], [7.668, 0.014, 14.33], [4.213, 1.341, 14.794], [8.291, 2.491, 16.91], [4.943, 9.708, 13.465], [9.253, 4.509, 13.205], [7.387, 9.202, 15.261], [5.786, 3.08, 17.1], [0.458, 7.417, 13.591], [3.661, 6.641, 17.074], [9.076, 1.294, 13.608]]}, "run_times": ["melt and quench of 2 cells with the learned potential PET-MAD, 64 runs (155 atoms): 1,816 to 5,618 s each on 4 vCPUs (AMD EPYC, Intel Xeon).", "r²SCAN relaxation, 128 runs (155 atoms): 90 to 798 s each on 16 vCPUs (AMD EPYC, Intel Xeon).", "HSE06 single point, 4 runs (155 atoms): 434 to 780 s each on 16 vCPUs (AMD EPYC)."]}